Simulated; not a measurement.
{"material": "PdSn", "family": "compounds of solder joints and wire bonds", "design": {"compound": "PdSn", "pad": "Pd", "solder": "Sn"}, "formula": "PdSn", "started_from": "a measured structure of the plain compound (Wyckoff, Crystal Structures, volume 1, 1963; Crystallography Open Database 9008938)", "space_group_of_that_start": "Pnma", "method": "r²SCAN, at 0 K, with the cell and atoms relaxed and without spin–orbit coupling", "check_against_measurements": {"summary": "For plain compounds the change of volume passed its check against diffraction, where differences between two missed by 1.6 percentage points (root mean square, 106 crystals), or 2.1 for those of Fe and Co (19). Differences in the heat missed calorimetry's by 11 kJ for each mole of atoms on 44 crystals, and by 9 on 8 of Fe and Co. Young's modulus was compared with measurements on 15, one of them calculated in another structure, while Fe₃Al, tried later, gave no value. The energy above rivals is unchecked.", "properties": {"change of volume": {"bar": "met", "least_change_taken_as_resolved": "2.2 percentage points"}, "heat of reaction": {"bar": "missed, with an error in a change of 11 kJ for each mole of atoms, against a bar of 8 and 27 for predicting no change", "least_change_taken_as_resolved": "11.1 kJ/mol of atoms"}, "Young's modulus": {"bar": "missed, with an error in a ratio of a factor of 1.33, against a bar of 1.22 and 1.58 for predicting no change", "least_change_taken_as_resolved": "34%"}}}, "warnings": "The compound is in the lowest of the ordered structures that were tried, which isn't always the one that is known, and it may form only when hot or under pressure. Most measured compounds of Cu, Ni, Fe and Co give out more heat than is calculated, so a positive heat needn't mean that one doesn't form. The rivals are the elements and a list of binary compounds, calculated in the same way, with no solid solutions or ternary compounds. Phonons aren't tested.", "volume_change_on_forming_from_the_solid_elements_percent": -8.48, "heat_of_formation_kJ_per_mole_of_atoms": -55.47, "energy_above_its_rivals_kJ_per_mole_of_atoms": -7.34, "rivals_lowest_mixture_by_shares_of_the_atoms": {"Pd2Sn": 0.5, "PdSn2": 0.5}, "largest_move_of_an_atom_on_relaxing_angstrom": 0.06, "largest_strain_of_the_cells_shape_percent": 1.1, "passes_the_test_of_stability": true, "test_of_stability": "On relaxing, no atom moves by over 0.6 Å and the cell's shape strains by at most 12%. The crystal also lies at most 5 kJ for each mole of atoms above its rivals, or, if the compound without additives already lies above its own rivals, at most 5 kJ more than that.", "volume_cubic_angstrom_per_atom": 19.441, "density_g_per_cm3": 9.615, "structure_before_relaxing": {"cell_angstrom": [[6.13, 0.0, 0.0], [0.0, 3.87, 0.0], [0.0, 0.0, 6.32]], "symbols": ["Pd", "Pd", "Pd", "Pd", "Sn", "Sn", "Sn", "Sn"], "fractional_positions": [[0.007, 0.25, 0.182], [0.993, 0.75, 0.818], [0.493, 0.75, 0.682], [0.507, 0.25, 0.318], [0.182, 0.25, 0.59], [0.818, 0.75, 0.41], [0.318, 0.75, 0.09], [0.682, 0.25, 0.91]]}, "structure_after_relaxing": {"cell_angstrom": [[6.1371, 0.0, 0.0], [0.0, 3.9257, 0.0], [0.0, 0.0, 6.4553]], "symbols": ["Pd", "Pd", "Pd", "Pd", "Sn", "Sn", "Sn", "Sn"], "fractional_positions": [[0.00894, 0.25, 0.19083], [0.99106, 0.75, 0.80917], [0.49106, 0.75, 0.69083], [0.50894, 0.25, 0.30917], [0.19191, 0.25, 0.59108], [0.80809, 0.75, 0.40892], [0.30809, 0.75, 0.09108], [0.69191, 0.25, 0.90892]]}, "hill_moduli_GPa": {"young": 109.4, "bulk": 109.6, "shear": 41.0}, "elastic_constants_in_the_relaxed_structures_axes_GPa": [[155.5, 115.3, 87.5, 0.0, 0.0, 0.0], [115.3, 141.8, 89.4, 0.0, 0.0, 0.0], [87.5, 89.4, 122.9, 0.0, 0.0, 0.0], [0.0, 0.0, 0.0, 47.7, 0.0, 0.0], [0.0, 0.0, 0.0, 0.0, 73.6, 0.0], [0.0, 0.0, 0.0, 0.0, 0.0, 78.2]], "elasticity": "Voigt order xx, yy, zz, yz, xz, xy, with engineering shears, from stresses under strains of about 1% with the atoms relaxed. The moduli are Hill's means for random grains.", "run_times": ["r²SCAN relaxation of the cell, 2 runs (8 atoms): 42 to 174 s each on 16 vCPUs (AMD EPYC, Intel Xeon).", "r²SCAN relaxation in a strained cell, 9 runs (8 atoms): 94 to 274 s each on 16 vCPUs (AMD EPYC, Intel Xeon).", "r²SCAN bands in the DFT code (8 atoms): 33 s on 16 vCPUs (Intel Xeon)."]}